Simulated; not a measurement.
{"formula": "CaMn3O6", "space_group": "Cmc2_1", "property": "band gap", "method": {"name": "HSE06, without phonons or spin–orbit coupling", "program": "dft", "known_error": "In our tests HSE06 and r²SCAN disagreed on which magnets are half-metals, as on Co₂MnSi and Co₂FeSi, and we have no test of one spin's gap against measurement."}, "notes": ["HSE06 exaggerates a metal's splitting of the spins, and can make a half-metal of one that really has no such gap, or no moments.", "The calculation keeps the crystal's symmetry, so it could miss a gap that needs orbitals or charges to order, or atoms to pair.", "The remaining notes are on the crystal's structure and ground state.", "r²SCAN+U can choose the wrong magnetic order, or give one to a crystal that really has none."], "caution": "The crystal's structure or ground state is in some doubt; see the notes after the results.", "structure": {"cell": {"a": 7.259, "b": 12.858, "c": 4.919}, "sites": [["Ca", "4a", 0, 0.2136, 0], ["Mn", "4a", 0, 0.3991, 0.4465], ["Mn", "8b", 0.181, 0.0632, 0.5447], ["O", "4a", 0, 0.0371, 0.8606], ["O", "4a", 0, 0.1609, 0.4518], ["O", "8b", 0.1812, 0.4513, 0.7033], ["O", "8b", 0.1858, 0.3352, 0.2321]], "relaxed_in": "r²SCAN+U (U = 1.7 eV on Mn)", "starting_structure": "a calculated one from the Alexandria database"}, "values": {"band_gap_eV": 0.0, "gap_of_one_spin_eV": 4.75, "sizes_of_the_largest_moments_within_atomic_spheres_μB": {"Mn": 3.36}}, "ground_state": {"method": "r²SCAN+U", "program": "dft", "energy_above_hull_meV_per_atom": 112, "band_gap_eV": 0.0, "magnetic_order": "ferromagnetic", "kind_of_order_is_decided_in_this_method": false}, "notes_on_the_results": {"notes": ["The bands touch, cross or nearly do, so any gap is under 0.05 eV.", "The band edges aren't followed once the gap has closed, so how far the bands overlap or have crossed is unknown.", "It is a half-metal in HSE06: the minority spin has a gap of 4.75 eV, with the Fermi level about 2.5 eV above the gap's lower edge.", "In r²SCAN+U it is a half-metal too.", "The remaining notes are on the crystal's structure and ground state.", "Another structure of this formula, a measured one (COD 4001598) in space group P2_1/c, lies 102 meV per atom below the crystal.", "The magnetic order is undecided, since the lowest states are too close to rank with confidence.", "The crystal comes out as a metal with its U, which suits insulators: a U favours moments, and an order of charges or orbitals that would open a gap can be missed."]}, "run_times": {"this_property": ["HSE06 single point with band energies, 2 runs (20 atoms, 90 k-points, bands at 15 k-points, spin-polarised): 3.5 to 4.5 min each on 16 vCPUs (Intel Xeon).", "PBEsol+U single point, 2 runs (20 atoms, 12 k-points, spin-polarised): 12 to 14 s each on 4 vCPUs (Intel Xeon).", "PBEsol+U search for the lowest filling of the orbitals (20 atoms, 12 k-points, spin-polarised, light settings): 38 s on 4 vCPUs (Intel Xeon).", "Together these used 2.2 vCPU-hours."]}}